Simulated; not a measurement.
{"series": "Guests on O's site in LiTaO3 (R3c)", "what_changes": "the guest", "about": "These values are gathered from the members' own records, and the series may have further members that aren't given here. A pair of members is compared in the methods that have both. The methods disagree on it if two put it in opposite orders, each by more than any stated margin, and it's otherwise too close to tell if one is within that margin. Signs are counted likewise. A percentage is null where the mean size is within the margin. Agreement between methods doesn't show that they're right.", "quantities": [{"quantity": "the donor level, at which it stops being positive, in eV below the conduction-band bottom", "methods_and_checks": ["Each member is one guest atom in a supercell at one k-point, corrected for the cell's size, and usually by a larger cell in r²SCAN, which in narrow gaps has four. With VASP its structures were searched for in PBEsol and relaxed in r²SCAN, with rVV10 where that is named. The hybrids HSE06 and DD-RSH-CAM, in our DFT code, start mainly from those and from each other's, and r²SCAN's levels are set against HSE06's band edges, so the three aren't independent. Spin–orbit coupling is left out. Where an element has several sites, members may be on different ones. A value that isn't settled is left out, and the members' own records have further doubts. On 104 measured levels r²SCAN was 14% of the gap off on average, which passed our mark. It missed on 3d metals on a site and in Ge. On 105 measured levels HSE06 was 13% of the gap off on average, which passed our mark. It missed on 3d metals on a site, on interstitials and in Ge. On 98 measured levels DD-RSH-CAM was 16% of the gap off on average, which passed our mark. It missed on 3d metals on a site, on interstitials, in Ge, on single acceptors, on interstitial hydrogen and on 3d metals. The tests of the method as it's run here weren't blind: the calculation, and our rules for which values count, were refined after results on those cases had been seen, though nothing was fitted to them. In earlier blind tests against measurement, all three passed our mark on hydrogen and missed it on single donors, and r²SCAN passed it on 3d metals and missed it on single acceptors. A level in the gap is never negative, so the tally of signs says nothing here."], "members": [{"member": "H", "note": "It rests on a trapped carrier's orbital in r²SCAN.", "r²SCAN": 0.7, "HSE06": 0.43, "DD-RSH-CAM": 0.82}, {"member": "B", "note": "It is (+3/−1) in HSE06 and DD-RSH-CAM. None is counted, though there may be one, in r²SCAN.", "HSE06": 0.83, "DD-RSH-CAM": 1.11}, {"member": "C", "note": "It is (+4/−2) in each method. It was also given starting structures that our other runs suggested, which other members may have lacked.", "r²SCAN": 2.04, "HSE06": 1.88, "DD-RSH-CAM": 2.17}, {"member": "N", "note": "It is (+2/−1) in r²SCAN. It is (+4/−1) in HSE06 and DD-RSH-CAM.", "r²SCAN": 3.31, "HSE06": 3.17, "DD-RSH-CAM": 3.45}, {"member": "F", "note": "It rests on a trapped carrier's orbital in r²SCAN.", "r²SCAN": 0.52, "HSE06": 0.23, "DD-RSH-CAM": 0.6}, {"member": "Si", "note": "It is (+2/0) in each method.", "r²SCAN": 0.82, "HSE06": 0.71, "DD-RSH-CAM": 1.04}, {"member": "P", "note": "It is (+3/−1) in each method.", "r²SCAN": 1.49, "HSE06": 1.38, "DD-RSH-CAM": 1.69}, {"member": "S", "note": "It is (+2/0) in each method. It was also given starting structures that our other runs suggested, which other members may have lacked.", "r²SCAN": 2.85, "HSE06": 2.72, "DD-RSH-CAM": 3.05}, {"member": "Cl", "note": "It rests on a trapped carrier's orbital in r²SCAN.", "r²SCAN": 0.55, "HSE06": 0.28, "DD-RSH-CAM": 0.67}, {"member": "As", "note": "It is (+1/−1) in each method. It was also given starting structures that our other runs suggested, which other members may have lacked.", "r²SCAN": 1.5, "HSE06": 1.38}, {"member": "Se", "note": "It is (+2/0) in each method. It was also given starting structures that our other runs suggested, which other members may have lacked.", "r²SCAN": 2.59, "HSE06": 2.47, "DD-RSH-CAM": 2.81}, {"member": "Br", "note": "It rests on a trapped carrier's orbital in r²SCAN.", "r²SCAN": 0.5, "HSE06": 0.25, "DD-RSH-CAM": 0.55}]}, {"quantity": "the acceptor level, at which it turns negative, in eV above the valence-band top", "methods_and_checks": ["Each member is one guest atom in a supercell at one k-point, corrected for the cell's size, and usually by a larger cell in r²SCAN, which in narrow gaps has four. With VASP its structures were searched for in PBEsol and relaxed in r²SCAN, with rVV10 where that is named. The hybrids HSE06 and DD-RSH-CAM, in our DFT code, start mainly from those and from each other's, and r²SCAN's levels are set against HSE06's band edges, so the three aren't independent. Spin–orbit coupling is left out. Where an element has several sites, members may be on different ones. A value that isn't settled is left out, and the members' own records have further doubts. On 104 measured levels r²SCAN was 14% of the gap off on average, which passed our mark. It missed on 3d metals on a site and in Ge. On 105 measured levels HSE06 was 13% of the gap off on average, which passed our mark. It missed on 3d metals on a site, on interstitials and in Ge. On 98 measured levels DD-RSH-CAM was 16% of the gap off on average, which passed our mark. It missed on 3d metals on a site, on interstitials, in Ge, on single acceptors, on interstitial hydrogen and on 3d metals. The tests of the method as it's run here weren't blind: the calculation, and our rules for which values count, were refined after results on those cases had been seen, though nothing was fitted to them. In earlier blind tests against measurement, all three passed our mark on hydrogen and missed it on single donors, and r²SCAN passed it on 3d metals and missed it on single acceptors. A level in the gap is never negative, so the tally of signs says nothing here."], "members": [{"member": "H", "note": "None is counted, though there may be one, in each method."}, {"member": "B", "note": "It is (+3/−1) in HSE06 and DD-RSH-CAM. None is counted, though there may be one, in r²SCAN.", "HSE06": 4.6, "DD-RSH-CAM": 5.43}, {"member": "C", "note": "It is (+4/−2) in each method. It was also given starting structures that our other runs suggested, which other members may have lacked.", "r²SCAN": 3.4, "HSE06": 3.55, "DD-RSH-CAM": 4.37}, {"member": "N", "note": "It is (+2/−1) in r²SCAN. It is (+4/−1) in HSE06 and DD-RSH-CAM.", "r²SCAN": 2.12, "HSE06": 2.26, "DD-RSH-CAM": 3.09}, {"member": "F", "note": "None is counted, though there may be one, in each method."}, {"member": "Si", "note": "It is (0/−2) in each method.", "r²SCAN": 4.71, "HSE06": 4.77, "DD-RSH-CAM": 5.59}, {"member": "P", "note": "It is (+3/−1) in each method.", "r²SCAN": 3.94, "HSE06": 4.04, "DD-RSH-CAM": 4.85}, {"member": "S", "note": "None is counted, though there may be one, in r²SCAN and HSE06. It isn't settled in DD-RSH-CAM. It was also given starting structures that our other runs suggested, which other members may have lacked."}, {"member": "Cl", "note": "None is counted, though there may be one, in each method."}, {"member": "As", "note": "It is (+1/−1) in each method. It was also given starting structures that our other runs suggested, which other members may have lacked.", "r²SCAN": 3.94, "HSE06": 4.05, "DD-RSH-CAM": 4.83}, {"member": "Se", "note": "None is counted, though there may be one, in each method. It was also given starting structures that our other runs suggested, which other members may have lacked."}, {"member": "Br", "note": "None is counted, though there may be one, in each method."}], "agreement": {"margin": 0.05, "all methods": {"on_each_member's_sign": {"agree": 6, "disagree": 0}, "on_each_pair's_order": {"agree": 14, "disagree": 0, "too_close_to_tell": 1}}, "DD-RSH-CAM against HSE06": {"on_each_member's_sign": {"agree": 6, "disagree": 0}, "on_each_pair's_order": {"agree": 14, "disagree": 0, "too_close_to_tell": 1}, "mean_difference": 0.815, "mean_absolute_difference_as_percent_of_the_mean_size": 21.0, "mean_absolute_difference_in_changes_between_members_as_percent_of_their_mean_size": 2.0}, "r²SCAN against HSE06": {"on_each_member's_sign": {"agree": 5, "disagree": 0}, "on_each_pair's_order": {"agree": 9, "disagree": 0, "too_close_to_tell": 1}, "mean_difference": -0.112, "mean_absolute_difference_as_percent_of_the_mean_size": 3.0, "mean_absolute_difference_in_changes_between_members_as_percent_of_their_mean_size": 4.0}}}, {"quantity": "formation energy from the elements at 0 K, with the Fermi level in mid-gap, in eV", "methods_and_checks": ["The guest comes from its element at 0 K, and any atom that it replaces returns to its own, so no compound limits their chemical potentials. The Fermi level is in the middle of HSE06's gap, and each method has its own lowest charge there. The elements have r²SCAN's structures and magnetic orders in each method, but for weak moments and moves worth under 0.05 eV, and any change that r²SCAN found in a larger supercell is added in each. Unless it's noted otherwise, the r²SCAN and rev-vdW-DF2 values are VASP's, shifted by our DFT code's difference from it on single points in r²SCAN. The HSE06 value comes from the same code and supercells as its levels, with no dispersion forces. The rev-vdW-DF2 value comes from single points in VASP on r²SCAN's structures and spins, at each charge within 0.5 eV of the lowest in r²SCAN. HSE06's and rev-vdW-DF2's formation energies haven't been checked against measurements."], "members": [{"member": "H", "r²SCAN": 3.51, "HSE06": 3.24, "rev-vdW-DF2": 3.5}, {"member": "B", "note": "The shift of VASP's values is 0.30 eV downwards.", "r²SCAN": 1.17, "HSE06": 0.44, "rev-vdW-DF2": 1.47}, {"member": "C", "note": "The shift of VASP's values is 0.30 eV downwards. It was also given starting structures that our other runs suggested, which other members may have lacked.", "r²SCAN": 5.7, "rev-vdW-DF2": 5.7}, {"member": "N", "r²SCAN": 4.79, "HSE06": 4.84, "rev-vdW-DF2": 4.69}, {"member": "F", "r²SCAN": -1.49, "HSE06": -1.55, "rev-vdW-DF2": -1.29}, {"member": "Si", "note": "The shift of VASP's values is 0.28 eV downwards.", "r²SCAN": 0.22, "HSE06": -0.5, "rev-vdW-DF2": 0.57}, {"member": "P", "note": "The charge in mid-gap is +7 in r²SCAN, +7 in HSE06, +5 in rev-vdW-DF2. The shift of VASP's values is 0.32 eV downwards.", "r²SCAN": 3.06, "HSE06": 2.11, "rev-vdW-DF2": 3.23}, {"member": "S", "note": "It was also given starting structures that our other runs suggested, which other members may have lacked.", "r²SCAN": 4.65, "HSE06": 4.51, "rev-vdW-DF2": 4.63}, {"member": "Cl", "r²SCAN": 2.28, "HSE06": 2.24, "rev-vdW-DF2": 2.27}, {"member": "Se", "note": "It was also given starting structures that our other runs suggested, which other members may have lacked.", "r²SCAN": 5.71, "HSE06": 5.35, "rev-vdW-DF2": 5.65}, {"member": "Br", "r²SCAN": 4.03, "HSE06": 3.83, "rev-vdW-DF2": 4.08}], "agreement": {"margin": 0.1, "all methods": {"on_each_member's_sign": {"agree": 10, "disagree": 1}, "on_each_pair's_order": {"agree": 52, "disagree": 1, "too_close_to_tell": 2}}, "rev-vdW-DF2 against r²SCAN": {"on_each_member's_sign": {"agree": 11, "disagree": 0}, "on_each_pair's_order": {"agree": 53, "disagree": 0, "too_close_to_tell": 2}, "mean_difference": 0.0791, "mean_absolute_difference_as_percent_of_the_mean_size": 3.5, "mean_absolute_difference_in_changes_between_members_as_percent_of_their_mean_size": 6.4}, "HSE06 against r²SCAN": {"on_each_member's_sign": {"agree": 9, "disagree": 1}, "on_each_pair's_order": {"agree": 44, "disagree": 1}, "mean_difference": -0.342, "mean_absolute_difference_as_percent_of_the_mean_size": 11.4, "mean_absolute_difference_in_changes_between_members_as_percent_of_their_mean_size": 14.9}}}, {"quantity": "its charge with the Fermi level in mid-gap", "methods_and_checks": ["Each member is one guest atom in a supercell at one k-point, corrected for the cell's size, and usually by a larger cell in r²SCAN, which in narrow gaps has four. With VASP its structures were searched for in PBEsol and relaxed in r²SCAN, with rVV10 where that is named. The hybrids HSE06 and DD-RSH-CAM, in our DFT code, start mainly from those and from each other's, and r²SCAN's levels are set against HSE06's band edges, so the three aren't independent. Spin–orbit coupling is left out. Where an element has several sites, members may be on different ones. A value that isn't settled is left out, and the members' own records have further doubts. On 104 measured levels r²SCAN was 14% of the gap off on average, which passed our mark. It missed on 3d metals on a site and in Ge. On 105 measured levels HSE06 was 13% of the gap off on average, which passed our mark. It missed on 3d metals on a site, on interstitials and in Ge. On 98 measured levels DD-RSH-CAM was 16% of the gap off on average, which passed our mark. It missed on 3d metals on a site, on interstitials, in Ge, on single acceptors, on interstitial hydrogen and on 3d metals. The tests of the method as it's run here weren't blind: the calculation, and our rules for which values count, were refined after results on those cases had been seen, though nothing was fitted to them. In earlier blind tests against measurement, all three passed our mark on hydrogen and missed it on single donors, and r²SCAN passed it on 3d metals and missed it on single acceptors. In the tallies, a charge of 0 or two equal charges count as too close to tell."], "members": [{"member": "H", "r²SCAN": 1.0, "HSE06": 1.0, "DD-RSH-CAM": 1.0}, {"member": "B", "r²SCAN": 5.0, "HSE06": 5.0, "DD-RSH-CAM": 5.0}, {"member": "C", "note": "It was also given starting structures that our other runs suggested, which other members may have lacked.", "r²SCAN": 4.0, "DD-RSH-CAM": 4.0}, {"member": "N", "r²SCAN": -1.0, "HSE06": -1.0, "DD-RSH-CAM": -1.0}, {"member": "F", "r²SCAN": 1.0, "HSE06": 1.0, "DD-RSH-CAM": 1.0}, {"member": "Si", "r²SCAN": 6.0, "HSE06": 6.0, "DD-RSH-CAM": 6.0}, {"member": "P", "r²SCAN": 7.0, "HSE06": 7.0, "DD-RSH-CAM": 7.0}, {"member": "S", "note": "It was also given starting structures that our other runs suggested, which other members may have lacked.", "r²SCAN": 0.0, "HSE06": 0.0}, {"member": "Cl", "r²SCAN": 1.0, "HSE06": 1.0, "DD-RSH-CAM": 1.0}, {"member": "Se", "note": "It was also given starting structures that our other runs suggested, which other members may have lacked.", "r²SCAN": 2.0, "HSE06": 2.0, "DD-RSH-CAM": 2.0}, {"member": "Br", "r²SCAN": 1.0, "HSE06": 1.0, "DD-RSH-CAM": 1.0}], "agreement": {"all methods": {"on_each_member's_sign": {"agree": 10, "disagree": 0, "too_close_to_tell": 1}, "on_each_pair's_order": {"agree": 48, "disagree": 0, "too_close_to_tell": 6}}, "HSE06 against r²SCAN": {"on_each_member's_sign": {"agree": 9, "disagree": 0, "too_close_to_tell": 1}, "on_each_pair's_order": {"agree": 39, "disagree": 0, "too_close_to_tell": 6}, "mean_difference": 0.0, "mean_absolute_difference_as_percent_of_the_mean_size": 0.0, "mean_absolute_difference_in_changes_between_members_as_percent_of_their_mean_size": 0.0}, "DD-RSH-CAM against r²SCAN": {"on_each_member's_sign": {"agree": 10, "disagree": 0}, "on_each_pair's_order": {"agree": 39, "disagree": 0, "too_close_to_tell": 6}, "mean_difference": 0.0, "mean_absolute_difference_as_percent_of_the_mean_size": 0.0, "mean_absolute_difference_in_changes_between_members_as_percent_of_their_mean_size": 0.0}}}, {"quantity": "the distance from the guest to its nearest atom at that charge, in Å", "methods_and_checks": ["It is VASP's, in the first supercell, after a search in PBEsol, and wasn't checked against measurement. Each functional relaxes from the last one's structure, and stops once it's predicted to gain under 8 meV more (16 in r²SCAN, after its first step), so distances may be a few hundredths of an Å off its own minimum, or still the last one's."], "members": [{"member": "H", "r²SCAN": 2.04}, {"member": "B"}, {"member": "C", "note": "It was also given starting structures that our other runs suggested, which other members may have lacked."}, {"member": "N", "r²SCAN": 1.88}, {"member": "F", "r²SCAN": 2.07}, {"member": "Si"}, {"member": "P"}, {"member": "S", "note": "It was also given starting structures that our other runs suggested, which other members may have lacked.", "r²SCAN": 2.2}, {"member": "Cl", "r²SCAN": 2.2}, {"member": "Se", "note": "It was also given starting structures that our other runs suggested, which other members may have lacked.", "r²SCAN": 1.87}, {"member": "Br", "r²SCAN": 2.27}]}]}